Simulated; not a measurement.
{"fragment": "NbBr5", "formula": "NbBr5", "covered_by": "CH3*, 10 in the cell, or 6.5 a nm²", "face": "NbSi₂(10-12)", "about": "Part of a network of reactions for the thermal atomic layer deposition of NbSi2 on itself. The slab was cut from the crystal at rev-vdW-DF2's lattice (a = 4.810, c = 6.607 Å), and is 7.6 Å thick, with its lowest 52% of atoms held and Si outermost. In rev-vdW-DF2 it had the lowest surface energy, by only 1 to 3%, of 24 endings of 6 low-index faces that aren't polar, each in its smallest cell, at chemical potentials midway between those of the film's equilibria with its two neighbouring solids. In rev-vdW-DF2's tests of this slab with Cl, CO and an adatom, a finer k-mesh than the energies' moved an energy of adsorption by up to 0.006 eV (0.5%), a wider cell (where the site was the same) by 0.01 eV (1.0%), and more held layers by 0.03 eV (2.5%), where the percentages are of those energies' mean size.", "method": "Plane-wave PAW DFT in our DFT code. rev-vdW-DF2 made the structures and vibrations, from starts that learned potentials proposed, and r²SCAN+rVV10, optB88-vdW and RPBE are single points on those structures. optB88-vdW is close kin to rev-vdW-DF2, so their agreement shows little. RPBE has no dispersion, so it binds large fragments too weakly, to the slab and to each other. A star marks what is adsorbed. Energies are electronic, with no zero-point energy unless they say so. PET-MAD ran with D3 dispersion. The slab is Nb27Si60, with its lowest 45 atoms held, in a cell of 1.53 nm² by 27.5 Å, with a dipole correction. Its k-mesh is 2×2 shifted for structures and 3×3 shifted for energies, which are extrapolated from a Gaussian smearing of 0.2 eV. Each energy had a search for lower electronic states. rev-vdW-DF2's also tested for a magnet, and the other methods have spin only where it found one. In a bond or a structure the slab's atoms are marked (s) and the layer's (l), and z is from the slab's highest atom under the layer alone. Atoms count as bonded within 1.22 times the sum of their covalent radii plus 0.1 Å, and hollows of different stacking aren't told apart. Wavenumbers are with the slab held still, so by the reduced mass the stretch of a bond to one of its atoms is too low, by up to about half where that atom is much the lighter. The layer is held still too, so the stretch of a heavy atom's bond to one of its light atoms can be several times too low. The layer's copies are spectators, and whatever the equation names is added to them. Every structure has that same count, which stay whole on the slab but are arranged anew, and its energy is taken against the layer alone, as its own search arranged it, which needn't be the lowest way. What is added can squeeze the spectators into the rest of a small cell, which can cost more than on a wide face at this coverage. Only a metal atom that is added, bare or in a complex, may bond to spectators, and not if one of its ligands is their like. Any other bond to one counts as another species, and so as another step. Whether such a layer would form, or last at a process's temperature, isn't tested here.", "the_layer_alone_in_rev-vdW-DF2": {"copies_by_their_bonds": {"C to 1 Nb and 1 Si; H to 1 Nb": 6, "C to 1 Si": 4}, "it_rebuilds_the_face": "It moves atoms of the slab by up to about 1.2 Å."}, "known_errors": ["Against 9 binding energies of H, O and small molecules on Ru, Rh and Ir, derived from measurements, the mean absolute error was 0.33 eV (29% of the mean size) in rev-vdW-DF2, 0.49 (43%) in r²SCAN+rVV10, 0.33 (29%) in optB88-vdW and 0.29 (25%) in RPBE. In rev-vdW-DF2, all of them were too strong. RPBE's error is mostly that of NH₃ and two alkanes, which it binds too weakly or not at all. In rev-vdW-DF2, 7 differences between them of over 0.2 eV (0.61 on average) were 25% off, and 100% had the right sign. So rev-vdW-DF2 missed our pass mark (0.2 eV and 25%, with differences under 50% off and 85% right in sign). Trends between faces are barely tested. No measured case had a halogen, a precursor or a large ligand, or was on Mo or a compound.", "In all 26 whole reactions that were checked against tabulated enthalpies (of metal halides, carbonyls and RuO₄), all four methods put the way from the gaseous precursor to the film too far uphill, by a mean 1.6 to 1.9 eV a molecule (47% to 57% of the mean size). Their spread doesn't show this error, and how it's shared among the steps is unknown.", "That check is of clean faces. Among spectators only two values were checked, water's binding among O on Ru and CO's barrier to burning among O on Rh (with 0.44 of a layer, against the measured 0.5), and the mean absolute error was 0.18 eV (20% of the mean size) in rev-vdW-DF2, 0.33 (37%) in r²SCAN+rVV10, 0.18 (21%) in optB88-vdW and 0.27 (30%) in RPBE. These are too few for a pass.", "A lower arrangement may exist. A fragment that is no step's reactant has seldom had such a start.", "Of 161 random states and tops on covered faces, a search twice as long from another seed found one lower by over 0.1 eV for 29 (18%), by 1.12 eV at most, and only a higher one for 25. It found one for 1 of the 2 that had none.", "In 14 random cases with no spin in the narrower cells, VASP's r²SCAN+rVV10 gave the saddles' heights over their two ends within 0.008 eV of this program's on average (1.0% of their mean size), and 0.04 eV at worst."], "search": "The learned potential PET-MAD relaxed 112 starts, and then 160 changes to the lowest. The starts brought the free molecule down onto the layer or into a hole in it, or took its poses from the clean face, so a lower form may lie behind a barrier. Some were set aside, as one of the slab's atoms left its site (13 starts); it broke up (9 starts). Another learned potential relaxed the lowest again. DFT relaxed 3 of the proposed structures.", "reaction": "NbBr5(g) → NbBr5*", "its_energy_eV": {"covered": {"rev-vdW-DF2": -1.02, "r²SCAN+rVV10": -1.21, "optB88-vdW": -1.26, "RPBE": -0.07, "range": "1.19 eV, 134% of their mean size (0.24 eV without RPBE)", "signs": "agree"}, "clean": {"rev-vdW-DF2": -2.9, "r²SCAN+rVV10": -2.97, "optB88-vdW": -2.74, "RPBE": -1.08}}, "rise_from_the_clean_face_eV": {"rev-vdW-DF2": 1.87, "r²SCAN+rVV10": 1.76, "optB88-vdW": 1.48, "RPBE": 1.01, "range": "0.86 eV, 56% of their mean size (0.39 eV without RPBE)", "signs": "agree"}, "in_rev-vdW-DF2": {"bonded": "it lies clear of the slab", "bonded_on_the_clean_face": "Nb to 2 Nb and 5 Si; Br to 1 Nb (×2); Br to 1 Si (×2)", "bonds_to_the_slab_Å": "none, and the nearest contact is 4.33 Å", "own_bonds_Å": {"Nb1–Br2": 2.51, "Nb1–Br3": 2.53, "Nb1–Br4": 2.51, "Nb1–Br5": 2.52, "Nb1–Br6": 2.4}, "bader_charge_e": -0.5, "bader_charges_e": {"Nb1": 1.87, "Br2": -0.49, "Br3": -0.51, "Br4": -0.49, "Br5": -0.49, "Br6": -0.38}, "work_function_eV": {"the_layer_alone": 3.54, "with_it": 4.7}, "moment_of_the_cell_μB": 0.58, "wavenumbers_cm-1": "11 14 17 24 27 30 44 58 82 86 102 108 114 168 202 260 269 305", "to_the_nearest_spectators_Å": ["Br4–H(l) 2.84", "Br2–H(l) 2.96", "Br5–H(l) 2.96"], "structure_Å": "Nb1 0.00 0.00 4.55; Br2 -2.00 -1.03 3.45; Br3 1.23 -2.11 3.87; Br4 2.04 1.30 3.86; Br5 -1.25 2.18 4.44; Br6 -0.03 -0.35 6.92; H(l) 2.72 -0.41 1.70; H(l) -4.38 -0.10 1.95; H(l) -1.90 2.76 1.62"}, "notes": ["NbBr5* is bound differently on the clean face (Nb to 2 Nb and 5 Si; Br to 1 Nb (×2); Br to 1 Si (×2)), so the two faces' values are of unlike states."], "doubts": ["Some of these results are doubtful; see the notes after them."], "notes_on_the_results": {"doubts": ["NbBr5*, with the layer, moves an atom of the slab by about 1.21 Å, so it doesn't simply lie on the face as that was cut.", "NbBr5* has no bond to the surface, but a Bader charge of -0.50 e in rev-vdW-DF2. The energy of such a transfer of charge depends on the cell's area, and these functionals tend to overstate it.", "On PET-MAD 16 of 112 starts of NbBr5* broke up, so it may split where it reaches the slab, as most of those starts put it in a ready hole in the layer. Its state is only the lowest that stayed whole.", "In rev-vdW-DF2 1 of 5 starts of NbBr5* on the clean face didn't stay as they were. The lowest of those became NbBr3* + 2 Br*, 0.40 eV below the given state, which may be short-lived.", "On PET-MAD 44 of 112 starts of NbBr5* on the clean face broke up, so it may split as it lands. Its state is only the lowest that stayed whole."]}, "run_times": ["a search for a fragment's layers with the learned potential PET-MAD (167 atoms): 6,294 s on 16 vCPUs (AMD EPYC).", "anneals by molecular dynamics, and relaxations with a learned potential, and not DFT (127 atoms): 139 s on one shared H100.", "relaxations with a learned potential, and not DFT, 2 runs (127 to 133 atoms): 2 s each on one shared H100.", "rev-vdW-DF2 relaxation of a slab in our DFT code, 7 runs (127 to 133 atoms): 158 to 524 s each on 16 vCPUs (AMD EPYC, Intel Xeon).", "rev-vdW-DF2 single point on a slab in our DFT code, with a search for lower electronic states, 5 runs (127 atoms): 31 to 341 s each on 16 vCPUs (AMD EPYC, Intel Xeon).", "a search for a fragment's poses with the learned potential PET-MAD (93 atoms): 1,424 s on 16 vCPUs (Intel Xeon).", "a search for a fragment's poses among spectators with the learned potential PET-MAD (133 atoms): 2,153 s on 16 vCPUs (AMD EPYC).", "r²SCAN+rVV10 single point on a slab in our DFT code, with a search for lower electronic states, 2 runs (127 atoms): 193 to 217 s each on 16 vCPUs (AMD EPYC).", "optB88-vdW single point on a slab in our DFT code, with a search for lower electronic states, 2 runs (127 atoms): 82 to 107 s each on 16 vCPUs (AMD EPYC, Intel Xeon).", "RPBE single point on a slab in our DFT code, with a search for lower electronic states, 2 runs (127 atoms): 46 to 91 s each on 16 vCPUs (AMD EPYC, Intel Xeon).", "rev-vdW-DF2 single point on a slab in our DFT code, with a search for lower electronic states, 2 runs (133 atoms): 147 to 165 s each on 32 vCPUs (AMD EPYC).", "rev-vdW-DF2 force constants of an adsorbate by finite differences in our DFT code (133 atoms): 1,743 s on 16 vCPUs (Intel Xeon).", "r²SCAN+rVV10 single point on a slab in our DFT code, with a search for lower electronic states, 2 runs (133 atoms): 232 to 351 s each on 32 vCPUs (AMD EPYC).", "optB88-vdW single point on a slab in our DFT code, with a search for lower electronic states, 2 runs (133 atoms): 145 s each on 32 vCPUs (AMD EPYC).", "RPBE single point on a slab in our DFT code, with a search for lower electronic states, 2 runs (133 atoms): 110 to 161 s each on 32 vCPUs (AMD EPYC).", "rev-vdW-DF2 relaxation with a molecule's height held in our DFT code, with the learned potential PET-MAD choosing the steps (133 atoms): 237 s on 16 vCPUs (AMD EPYC)."]}